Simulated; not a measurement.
{"formula": "Li2TaNbO6", "space_group": "R3", "property": "point defect", "of": {"defect": "Mg on Li's site", "site": ["Li", "3a", 0, 0, 0.4965]}, "method": {"name": "HSE06 supercell at one k-point, with the atoms relaxed from where r²SCAN left them after a search in PBEsol, and corrected for its size, with r²SCAN's changes of energy in a larger supercell of 190 atoms", "program": "VASP 6.6.1, with our DFT code for the band gap and the permittivities, and pydefect 0.10.1 for the correction", "known_error": "Twenty donors' levels were 0.13 eV from measured ones on average, but the eight deeper than 0.1 eV were 0.3 off and the worst 1.2; those tests had no larger supercell and no relaxation in the hybrid."}, "notes": ["Only the nearest neighbours are listed, so longer bonds may be left out. An element's sites are numbered in the order in which the structure lists them.", "In such a compound of Nb and Ta, HSE06's gap may be too wide as well as too narrow, and the levels' depths err with it.", "The remaining notes are on the crystal's structure and ground state.", "In a wide-gap oxide of Ti, V, Nb, Ta, Mo or W, the gap in r²SCAN is typically 0 to 15% below the measured edge of absorption, by our tests."], "caution": "Some of these results are doubtful; see the notes after them.", "structure": {"cell": {"a": 5.136, "c": 13.84}, "sites": [["Li", "3a", 0, 0, 0], ["Li", "3a", 0, 0, 0.4965], ["Ta", "3a", 0, 0, 0.7152], ["Nb", "3a", 0, 0, 0.2159], ["O", "9b", 0.0456, 0.3437, 0.7814], ["O", "9b", 0.0466, 0.7029, 0.2817]], "relaxed_in": "r²SCAN", "starting_structure": "an ordered model of a disordered alloy, made by putting other elements into a structure from the Materials Project or the Crystallography Open Database and relaxing it with the learned potential PET-OMat"}, "values": {"host_band_gap_eV": 5.15, "stable_charges": null, "transition_levels": [{"charges": "+1/0", "above_valence_band_eV": null, "below_conduction_band_eV": null}]}, "ground_state": {"method": "r²SCAN", "program": "our DFT code", "energy_above_hull_meV_per_atom": 2, "magnetic_order": "none"}, "notes_on_the_results": {"notes": ["Charges from +1 to −1 were calculated, in a supercell of 80 atoms whose images lie 10.3 Å apart. There, at one mean-value k-point, away from Γ, VASP relaxed 20 defect structures with PBEsol, and then, with r²SCAN, the best at each charge that the defect held. A relaxation stops, often at its first step in the second functional, once it is predicted to gain under 4 meV more in the first or 8 meV in the second, and that gain is counted. One that runs out of steps may have up to 50 meV left. The size correction (after Kumagai and Oba) uses a static permittivity of 29 to 41 by axis. Each of two sites of Li had its own search through the charges. The numbers here are for the site Li2, on which the defect costs least in r²SCAN, to within 0.05 eV, at a charge of 0.", "VASP then relaxed the perfect cell and two of the defect's structures in HSE06, on the same lattice. The perfect cell's atoms moved by up to 0.02 Å, which gained 0.12 eV, and the defect's structures were given the same moves beforehand. The valence-band top is the perfect cell's highest level, moved by r²SCAN's step from its k-point to the true top. The gap of 5.15 eV is HSE06's by our DFT code on r²SCAN's structure, plus the 0.05 eV by which relaxing widened it at the cell's k-point. These values leave out spin–orbit coupling, which narrows the ground state's gap by 0.07 eV.", "The study in r²SCAN has these doubts. An electron traps itself beside it by 0.64 eV, and in the perfect crystal by 0.50 eV, so the defect hardly binds it, and the energy and levels at a charge of 0 aren't counted. The hybrid started only from its structures, so a level beside a charge of 0 isn't settled here either.", "With r²SCAN, VASP also relaxed the states that are stable or nearly so in a larger supercell, of 190 atoms whose images lie 13.7 Å apart, and corrected them likewise. That changed their energies by −0.01 eV at +1 and −0.01 eV at 0. HSE06 wasn't run in that cell, and its energies at those charges are given the same changes.", "As the Fermi level rises through the gap, the defect's charge seems to go from +1 to 0. (+1/0) isn't settled, and came out 4.54 eV above the valence-band top and 0.61 eV below the conduction-band bottom. No negative state was found to be stable in the gap (but no starting structure put a second electron into the first one's distortion).", "Counting from the valence-band top, the study from r²SCAN's energies, in HSE06's gap of 5.10 eV on r²SCAN's structure, has (+1/0) at 4.46 eV. That study's energy at a charge of 0 isn't plain r²SCAN's, whose self-interaction tends to spread a carrier. The trapped electron's energy is taken from its orbital, as calculated in the same structure without that carrier. Not all of that study's levels are settled.", "At a charge of +1, it has 6 O at 2.03 to 2.16 Å, where Li had 6 O at 2.05 to 2.29 Å. At a charge of 0, with one unpaired electron and 84% of the atoms' spin on one Nb, it has 6 O at 2.02 to 2.18 Å, where Li had 6 O at 2.05 to 2.29 Å.", "The defect's own relaxation in HSE06 gained 0.00 eV at +1 and 0.01 eV at 0. With self-interaction taken out, the study in r²SCAN traps an electron 0.64 eV from the conduction-band bottom, at a charge of 0. Methods can differ by half an eV or more on such a carrier, even on one structure.", "The following capture's numbers are only for information, and aren't settled, since its level isn't. At a charge of 0 the defect can capture a hole from the valence-band top, which frees 4.54 eV. The atoms then move, by 1.8 amu^½ Å in mass-weighted distance, and give 1.00 eV to phonons, so the emission peaks at 3.55 eV. Of that relaxation, 0.33 eV is the correction for the cell's size, mostly for the ions' polarisation beyond it. The motion and its forces are only those within the cell. By the forces that set off that motion, the phonons' mean energy is 91 meV, and so the Huang–Rhys factor is 11. That makes the band 0.71 eV wide at half its height in the cold, and 0.73 eV at 300 K. The two states' parabolas cross 3.2 eV up, which is the classical barrier to capture without light. Any error in HSE06's gap passes into these energies.", "At a charge of −1 the extra electrons spread widely from each of the search's usual starting structures that settled in PBEsol, whose conduction band lies too low. So four distorted starting structures were relaxed again at a k-point where that band lies 0.24 eV higher. None gave a settled structure with those electrons localised in the gap. A DX centre isn't ruled out.", "The levels on the other site are only for information, and are from r²SCAN's energies in the first supercell, counted from HSE06's valence-band top. On Li1 it costs 0.01 eV more in mid-gap, and has (+1/0) at 4.40 eV."]}, "run_times": {"this_property": ["Our DFT code, r²SCAN single point (10 atoms, 98 k-points): 5 s on 4 vCPUs (AMD EPYC).", "Our DFT code, HSE06 single point with band energies (10 atoms, 4×4×4 k-mesh, bands at 6 k-points): 18 s on 16 vCPUs (AMD EPYC).", "Our DFT code, r²SCAN single point with band energies (10 atoms, 6×6×6 k-mesh, bands at 4 k-points): 12 s on 4 vCPUs (Intel Xeon Platinum 8488C).", "Our DFT code, r²SCAN DFPT Γ-point phonons, permittivity and Born charges with their ground state (10 atoms, 98 k-points, further k-points of its own for the field's response): 14 s on 16 vCPUs (AMD EPYC).", "pydefect, finite-size charge corrections, 35 runs: 2 to 3 s each on 4 vCPUs, summing to 73 s.", "Its runs, timed or not, include those on the perfect crystal, and the semilocal search for the defect's structures."]}}